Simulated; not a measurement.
{"formula": "ZnBeSi2N4", "space_group": "I-4", "property": "point defect", "of": {"defect": "P on Si's site", "site": ["Si", "2b", 0, 0, 0.5]}, "method": {"name": "r²SCAN supercell at one k-point, searched from several starting structures in PBEsol, corrected for its size, and set against HSE06's band edges", "program": "VASP 6.6.1, with our DFT code for the band edges and the permittivity, and pydefect 0.10.1 for the correction"}, "notes": ["Charges from +1 to −1 were calculated, in a supercell of 96 atoms whose images lie 9.9 Å apart. There, at one mean-value k-point, away from Γ, VASP relaxed eleven defect structures with PBEsol, and then, with r²SCAN, the best at each charge that the defect held. A relaxation stops, often at its first step in the second functional, once it is predicted to gain under 4 meV more in the first or 8 meV in the second, and that gain is counted. One that runs out of steps may have up to 50 meV left. The size correction (after Kumagai and Oba) uses a static permittivity of 8.7 to 9.1 by axis. Of two sites it is on the one that is lowest at a charge of +1, by 0.20 eV in PBEsol. Its other charges were started only there, and on another site its levels may differ.", "Aligned by the mean electrostatic potential, HSE06's valence-band top lies 0.75 eV below r²SCAN's, and its conduction-band bottom 0.01 eV below r²SCAN's, whose gap is 4.04 eV with the supercell's settings. Unless it is said below, a deep level stays put while those edges move, so its depth changes by that edge's shift.", "The remaining notes are on the crystal's structure and ground state.", "The gap in r²SCAN is typically 20 to 30% too narrow, by our tests."], "caution": "Some of these results are doubtful; see the notes after them.", "values": {"host_band_gap_eV": 4.79, "stable_charges": [1, 0], "transition_levels": [{"charges": "+1/0", "above_valence_band_eV": 4.71, "below_conduction_band_eV": 0.07, "kind": "shallow donor"}], "formation_energy_with_fermi_level_at_valence_band_top_eV": {"+1": -2.42, "0": 2.29}, "formation_energy_with_fermi_level_in_mid_gap_eV": -0.03, "growth_for_these_energies": {"favours_the_defect": "most", "chemical_potentials_from_elements_at_0_K_eV": {"P": -0.41, "Si": -1.62}, "in_equilibrium_with": ["the phases into which the crystal would decompose, in its place", "N₂ gas at 1000 K and 1 bar", "solid ZnSiN₂ from the Materials Project", "solid Si₃N₄ from the Materials Project", "solid Zn₃P₂ from the Materials Project"]}}, "structure": {"cell": {"a": 4.24, "c": 8.256}, "sites": [["Zn", "2a", 0, 0, 0], ["Be", "2c", 0, 0.5, 0.25], ["Si", "2b", 0, 0, 0.5], ["Si", "2d", 0, 0.5, 0.75], ["N", "8g", 0.219, 0.2311, 0.6336]], "relaxed_in": "r²SCAN", "starting_structure": "a calculated one from the Open Quantum Materials Database"}, "ground_state": {"method": "r²SCAN", "program": "our DFT code", "energy_above_hull_meV_per_atom": 51, "magnetic_order": "none"}, "notes_on_the_results": {"notes": ["The level (+1/0) is shallow: no deeper state of its electron was found by a search that began in PBEsol, and a hydrogen-like model with a calculated band mass of 0.44 free-electron masses binds it by roughly 0.075 eV.", "At a charge of +1, it has 4 N at 1.66 Å, where Si had 4 N at 1.74 Å.", "These energies put the crystal 51 meV per atom above its competing phases of other formulas, so it is taken as level with them, which narrows the chemical potentials' range or fixes them.", "With the Fermi level at the valence-band top, the formation energy is 7.80 eV at a charge of −1. By these runs that charge is never stable, and in a larger cell the defect may not keep it.", "N₂ is taken as no richer than at 1000 K and 1 bar, and all else is at 0 K. With the Fermi level less than 2.42 eV above the valence-band top its energy is below zero, so it would form until it had pushed the Fermi level back. No growth is in equilibrium with so unstable a crystal. Its own atoms' chemical potentials are on average 0.05 eV higher than those that are used, and one element's may be many times that, which would shift the formation energies, but not the levels.", "Only the nearest neighbours are listed, so longer bonds may be left out. HSE06 often makes so wide a gap too narrow, by a few tenths of an eV or, in the widest, by over 2 eV, so levels may lie further from one edge or both than is given, and one just inside the true gap may be missed. The edges' error also passes into the formation energies of charged states, and of those with a shallow or localised carrier."], "on_the_method": {"known_error": "Twenty donors' levels were 0.15 eV from measured ones on average, but the seven deeper than 0.1 eV were 0.4 off and the worst 1.4; formation energies were 0.5 eV off for Schottky and Frenkel pairs, nearly all in halides, and a like calculation of neutral oxygen vacancies was 0.8 eV off."}}, "run_times": {"this_property": ["Our DFT code, r²SCAN single point (8 atoms, 128 k-points): 6 s on 4 vCPUs (Intel Xeon Platinum 8259CL).", "Our DFT code, HSE06 single point with band energies (8 atoms, 75 k-points, bands at 3 k-points): 19 s on 16 vCPUs (AMD EPYC).", "Our DFT code, r²SCAN single point with band energies (8 atoms, 245 k-points, bands at 4 k-points): 7 s on 4 vCPUs (AMD EPYC).", "Our DFT code, r²SCAN DFPT Γ-point phonons, permittivity and Born charges with their ground state (8 atoms, 128 k-points, further k-points of its own for the field's response): 12 s on 16 vCPUs (AMD EPYC).", "pydefect, finite-size charge corrections, 13 runs: 2 to 3 s each on 4 vCPUs, summing to 35 s.", "Its runs, timed or not, include those on the perfect crystal, and any on an element, but not those behind its hull of competing phases."]}}